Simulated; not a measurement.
{"formula": "Y2Te3", "space_group": "C2/c", "property": "refractive index and optical absorption", "method": {"name": "r²SCAN with spin–orbit coupling, by independent particles, with the shift that would give HSE06's gap without the coupling, and without excitons, local fields or phonons", "program": "dft", "known_error": "In our tests it missed 15 measured gaps of compounds of Tl, Pb or Bi by 0.4 eV on average, mostly too low, and eight refractive indices were 4% too high."}, "notes": ["Each transition is smeared by 0.1 eV, which limits how well an onset is placed.", "The onsets share the error of HSE06's gap. In our tests on 150 semiconductors to which it gave 1 to 4 eV, HSE06 missed the measured gap by 0.3 eV on average, and was up to about 1 eV too narrow in ionic ones.", "The remaining notes are on the crystal's structure and ground state.", "Without spin–orbit coupling, a narrow gap in r²SCAN+rVV10 of a compound of Sb, Te, Hg or Tl can be too wide as well as too narrow.", "With spin–orbit coupling a gap in r²SCAN+rVV10 is usually too narrow, so it needn't be nearer the real one than the gap without."], "caution": "Some of these results are doubtful; see the notes after them.", "structure": {"cell": {"a": 7.557, "b": 12.983, "c": 7.489, "beta": 109.49}, "sites": [["Y", "4e", 0, 0.2482, 0.25], ["Y", "4e", 0, 0.5853, 0.25], ["Te", "4c", 0.25, 0.25, 0], ["Te", "8f", 0.2464, 0.4162, 0.4998]], "relaxed_in": "r²SCAN+rVV10", "starting_structure": "a calculated one from the Alexandria database"}, "values": {"refractive_index_at_long_wavelengths": 2.92, "electronic_permittivity": 8.54, "refractive_index_at_589_nm": 3.99, "refractive_index_at_589_nm_by_polarisation": {"at 12° from a": 3.9, "along b": 3.96, "at 32° from c": 4.09}, "birefringence_at_long_wavelengths": 0.048, "birefringence_at_589_nm": 0.185, "abbe_number": null, "onset_of_direct_absorption_at_1_per_μm_eV": 1.77, "onset_above_band_gap_eV": 0.9, "onset_of_direct_absorption_at_10_per_μm_eV": 2.12, "direct_absorption_at_589_nm_per_μm": 9.0, "efficiency_of_an_ideal_solar_cell_0.5_μm_thick_by_direct_absorption_percent": 11.4}, "ground_state": {"method": "r²SCAN+rVV10", "program": "dft", "energy_above_hull_meV_per_atom": 31, "magnetic_order": "none"}, "notes_on_the_results": {"notes": ["Every transition is moved up by 0.29 eV, which without the coupling would make the least direct gap 1.34 eV, as in HSE06. The coupling narrows r²SCAN's least direct gap by 0.04 eV, to 1.01 eV, which the shift makes 1.30 eV. It narrows r²SCAN's band gap by 0.27 eV, and the same change turns the 1.14 eV in HSE06 into 0.87 eV.", "Direct absorption that is under 1 per μm, but can still matter in a thick piece, begins at the least direct gap of 1.30 eV. The absorption at 589 nm is rough: near that height above the edge, a sum on this k-mesh without the coupling is up to 40% off the converged absorption. The absorption that is given below without the coupling is the converged one.", "Some polarisation reaches 1 per μm at 1.62 eV, and at 1.90 eV all of them do, a spread of 0.28 eV. The first polarisation lies at 31° from a and the last along b, 90° apart.", "Up to 8 eV, the mean ε₂, smoothed by 0.1 eV, has a peak of 8.9 at 3.1 eV.", "Light of 589 nm lies above the direct gap, so the index there is the real part of a complex one, which we haven't tested and which can change fast with the wavelength. The mean index doesn't rise from 656 nm to 486, where it is 3.58 and 3.44, so it has no Abbe number.", "Sunlight (AM1.5G) offers 52.1 mA/cm² above the band gap of 0.87 eV, of which a film 500 nm thick on a mirror, with no reflection at its front, absorbs 22.2 by direct transitions. With only the radiative loss of a perfect absorber with that gap, a film's efficiency would be 11.4%. With so indirect a gap a real film also absorbs with a phonon's help, as silicon does, and could be far more efficient.", "Without the coupling, by the same functional and shift, absorption would reach 1 per μm at 1.81 eV, which is 0.67 eV above its band gap of 1.14 eV; the spread between polarisations would be 0.38 eV; at 589 nm the absorption would be 2.0 per μm and the index 3.74; a film's efficiency would be 15.7%.", "The remaining notes are on the crystal's structure and ground state.", "The crystal lies 31 meV per atom above another structure of this formula, one from the Materials Project in space group Fddd."]}, "run_times": {"this_property": ["r²SCAN single point, 2 runs (10 atoms): 5 s (3×3×3 k-mesh) and 12 s (5×5×5 k-mesh) on 4 vCPUs (Intel Xeon).", "r²SCAN single point with band energies (10 atoms, 80 k-points, bands at 137 k-points): 11 s on 16 vCPUs (Intel Xeon).", "r²SCAN single point with band energies (10 atoms, 80 k-points, bands at 30 k-points): 14 s on 4 vCPUs (Intel Xeon).", "HSE06 single point with band energies (10 atoms, 48 k-points, bands at 4 k-points): 46 s on 16 vCPUs (Intel Xeon).", "r²SCAN+SOC single point with band energies (10 atoms, 48 k-points, with a search for the band edges over many further k-points): 22 s on 16 vCPUs (Intel Xeon).", "r²SCAN+SOC single point with independent-particle optics (10 atoms, 5×5×5 k-mesh, 10×10×10 k-mesh for the optics, 300 bands): 18 min on 16 vCPUs (Intel Xeon).", "r²SCAN single point with independent-particle optics (10 atoms, 5×5×5 k-mesh, 10×10×10 k-mesh for the optics, 150 bands): 46 s on 16 vCPUs (AMD EPYC).", "r²SCAN single point with independent-particle optics (10 atoms, 96 k-points, 24-point k-mesh for the optics, 150 bands, k·p interpolation between the k-points): 2.0 min on 4 vCPUs (Intel Xeon).", "Together these used 5.5 vCPU-hours."]}}